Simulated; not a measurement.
{"formula": "Ag2GeTe2S", "space_group": "Cmc2_1", "property": "Seebeck coefficient against doping and temperature", "of": {"carriers": "holes"}, "method": {"name": "Boltzmann equation at a constant relaxation time, on HSE06's bands with spin–orbit coupling, as our own script fitted them to its levels and r²SCAN's", "program": "The DFT code and BoltzTraP2 26.3.1", "known_error": "In our tests on 16 doped crystals with gaps under 1 eV in r²SCAN, it missed 66 measured coefficients by 20 μV/K in the median, and nine in ten by under 70."}, "notes": ["BoltzTraP2 interpolated the bands from 212 k-points that symmetry leaves distinct, and misses further points near the edges by about 2 meV.", "Each mass is that of one parabolic band with as many holes and the same conductivity or Seebeck coefficient. Those are of the holes alone, and count the undoped crystal's own among them.", "The values without an axis are for grains of all orientations side by side.", "While one sign of carrier conducts, the coefficient depends on how the relaxation time changes with energy, and not on its length. The second set of values has scattering in proportion to the density of states, which in doped crystals missed measurements by more, nearly always falling short, and sometimes had the wrong sign.", "Doping only moves the Fermi level in the static crystal's bands, which is crude at 10²¹ per cm³. Phonon drag and polarons are left out, and whether the crystal can be so doped or so heated isn't calculated.", "The remaining notes are on the crystal's structure and ground state.", "r²SCAN+rVV10 puts Cu's and Ag's filled d levels too high, so such a compound's gap is typically 0.6 to 1.1 eV too narrow, and can close."], "caution": "Some of these results are doubtful; see the notes after them.", "values": {"net_doping_per_cm3": [1e+18, 1e+19, 1e+20, 1e+21], "seebeck_coefficient_microvolt_per_K": {"300 K": [548, 350, 161, 47], "600 K": [597, 438, 245, 89], "900 K": [-43, 430, 295, 119]}, "seebeck_coefficient_with_scattering_by_density_of_states_microvolt_per_K": {"300 K": [513, 316, 128, 25], "600 K": [-4, 378, 196, 42], "900 K": [-358, -107, 226, 64]}, "seebeck_coefficient_by_axis_microvolt_per_K": {"a": {"300 K": [537, 339, 147, 32], "600 K": [595, 413, 219, 71], "900 K": [148, 434, 268, 103]}, "b": {"300 K": [588, 390, 196, 52], "600 K": [626, 474, 277, 86], "900 K": [-55, 444, 310, 110]}, "c": {"300 K": [548, 351, 165, 59], "600 K": [579, 454, 263, 109], "900 K": [-163, 416, 318, 140]}}, "conductivity_over_relaxation_time_1e18_per_ohm_m_s": {"300 K": [0.025, 0.25, 2.5, 24], "600 K": [0.025, 0.25, 2.4, 23], "900 K": [0.11, 0.25, 2.3, 21]}, "conductivity_over_relaxation_time_by_axis_1e18_per_ohm_m_s": {"a": {"300 K": [0.042, 0.42, 4.1, 25], "600 K": [0.037, 0.36, 3.5, 24], "900 K": [0.1, 0.32, 2.9, 22]}, "b": {"300 K": [0.012, 0.12, 1.4, 23], "600 K": [0.016, 0.16, 1.7, 20], "900 K": [0.085, 0.18, 1.7, 17]}, "c": {"300 K": [0.021, 0.21, 2.1, 25], "600 K": [0.023, 0.22, 2.2, 25], "900 K": [0.15, 0.25, 2.3, 24]}}, "undoped_seebeck_coefficient_microvolt_per_K": {"600 K": -367, "900 K": -187}, "undoped_seebeck_coefficient_with_scattering_by_density_of_states_microvolt_per_K": {"600 K": -505, "900 K": -341}, "undoped_seebeck_coefficient_by_axis_microvolt_per_K": {"a": {"600 K": -153, "900 K": -15}, "b": {"600 K": -393, "900 K": -200}, "c": {"600 K": -459, "900 K": -274}}, "undoped_conductivity_over_relaxation_time_1e18_per_ohm_m_s": {"600 K": 0.011, "900 K": 0.13}, "undoped_conductivity_over_relaxation_time_by_axis_1e18_per_ohm_m_s": {"a": {"600 K": 0.0084, "900 K": 0.1}, "b": {"600 K": 0.0082, "900 K": 0.097}, "c": {"600 K": 0.017, "900 K": 0.18}}, "undoped_carriers_of_each_sign_per_cm3": {"600 K": 7.1e+16, "900 K": 1.4e+18}, "fermi_level_below_the_valence_band_top_eV": {"300 K": [-0.1, -0.04, 0.04, 0.23], "600 K": [-0.26, -0.14, 0.0, 0.21], "900 K": [-0.38, -0.25, -0.07, 0.19]}, "conductivity_mass_in_electron_masses": {"300 K": [1.1, 1.1, 1.1, 1.2], "600 K": [1.1, 1.1, 1.2, 1.2], "900 K": [1.2, 1.2, 1.2, 1.3]}, "seebeck_mass_in_electron_masses": {"300 K": [1.5, 1.5, 1.5, 1.6], "600 K": [1.5, 1.5, 1.5, 1.6], "900 K": [1.5, 1.5, 1.5, 1.5]}, "highest_power_factor_over_relaxation_time_1e10_W_per_m_K2_s": {"300 K": 6.6, "600 K": 20, "900 K": 32}, "doping_at_that_power_factor_per_cm3": {"300 K": 5e+20, "600 K": 5e+20, "900 K": 6e+20}, "seebeck_coefficient_at_that_power_factor_microvolt_per_K": {"300 K": 72, "600 K": 127, "900 K": 154}, "with_a_coefficient_of_at_least_100_microvolt_per_K": {"highest_power_factor_over_relaxation_time_1e10_W_per_m_K2_s": {"300 K": 6.5}, "doping_at_that_power_factor_per_cm3": {"300 K": 1e+20}, "seebeck_coefficient_at_that_power_factor_microvolt_per_K": {"300 K": 142}}, "gap_of_these_bands_eV": 0.62}, "structure": {"cell": {"a": 13.102, "b": 7.352, "c": 6.824}, "sites": [["Ag", "8b", 0.1386, 0.1679, 0], ["Ge", "4a", 0, 0.355, 0.4977], ["Te", "8b", 0.1633, 0.1932, 0.3988], ["S", "4a", 0, 0.3616, 0.8517]], "relaxed_in": "r²SCAN+rVV10", "starting_structure": "a calculated one from the Alexandria database"}, "ground_state": {"method": "r²SCAN+rVV10", "program": "dft", "energy_above_hull_meV_per_atom": 59, "magnetic_order": "none"}, "notes_on_the_results": {"notes": ["The bands are r²SCAN's, corrected by a fit to HSE06's own levels at 38 k-points. Near the edges the fit misses a point that is left out of it by about 4 meV, on average.", "The bands have a gap of 0.62 eV, against a gap of 0.22 eV in r²SCAN with spin–orbit coupling.", "Within 0.3 eV of their top, the valence bands have maxima at the zone-boundary point k = (1, 0, 0) (one valley). Here k is in the reciprocal axes of the conventional cell. Valleys with a barrier of under 15 meV between them count as one.", "The undoped crystal's own electrons and holes change the coefficient by 10 μV/K or more up to 10¹⁸ per cm³ at 600 K and up to 10¹⁹ at 900 K, and the second set's often at heavier doping and lower temperature too. Those values, of which some even have their sign reversed, hang on the gap, and on giving electrons and holes the same relaxation time.", "The undoped values hang on the gap, and the coefficient above all on the assumption that electrons and holes have the same relaxation time. At 600 K they hold only for a perfect crystal, since a real one's defects can outnumber so few carriers. At 300 K the gap is too wide for the sums to give them.", "The highest power factor is sought among the dopings of 10¹⁷ to 10²¹ per cm³ that give the coefficient the carriers' own sign, and leave the Fermi level within 0.5 eV of the gap. At 300 K its coefficient is under 100 μV/K in size, so the carriers' own conduction of heat would leave a poor thermoelectric."]}, "run_times": {"this_property": ["r²SCAN single point, 2 runs (12 atoms): 17 s (36 k-points) and 28 s (120 k-points) on 4 vCPUs (AMD EPYC).", "r²SCAN single point with band energies, 2 runs (12 atoms, 72 k-points): 29 s (bands at 22 k-points) and 3.0 min (bands at 86 k-points) on 4 vCPUs (AMD EPYC).", "r²SCAN+SOC single point with band energies, 7 runs (12 atoms, 72 k-points): from 20 s (bands at 8 k-points) to 62 s (bands at 62 k-points) on 16 vCPUs (AMD EPYC), summing to 4.8 min.", "Gaussian-process model of a hybrid's correction to the bands, 3 runs: 1 to 2 s each on 4 vCPUs (AMD EPYC), summing to 4 s.", "HSE06+SOC single point with band energies, 5 runs (12 atoms, 3×3×3 k-mesh, bands at 6 k-points, light settings): 1.8 to 2.2 min each on 32 vCPUs (AMD EPYC), summing to 10 min.", "BoltzTraP2, band interpolation and Boltzmann transport (12 atoms, 12 bands, 212 irreducible k-points): 10 s on 4 vCPUs (AMD EPYC).", "BoltzTraP2, band interpolation and search for valleys (12 atoms, 12 bands, 212 irreducible k-points): 6 s on 4 vCPUs (AMD EPYC).", "Together these used 6.9 vCPU-hours."]}}